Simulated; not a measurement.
{"formula": "Mg14ZnVO16", "space_group": "P4/mmm", "property": "effective masses", "method": {"name": "r²SCAN+U without spin–orbit coupling or phonons, as the bare bands' conductivity masses, averaged over each edge's carriers at 300 K", "program": "The DFT code and BoltzTraP2 26.3.1"}, "notes": ["A carrier's mass is the harmonic mean over directions.", "The distance to the next band is the least at one k-point, among the states within 0.1 eV of the edge.", "The masses are averaged over magnetic domains.", "The moments are held in their order, which a real crystal may have lost at 300 K. Another order, even of nearly the same energy, can halve or double a heavy mass.", "Values are capped at 50 mₑ. A heavier mass is only rough, and the interpolation's noise can make it far too light.", "The calculated cell is nearly 32 copies of a smaller one. That folds the bands, so the next band can be the same one, brought from another wavevector.", "These masses can depend strongly on the U, and with the same U two codes differed by a quarter in one of our tests. Real carriers in such a crystal may hop as small polarons, which are left out.", "The remaining notes are on the crystal's structure and ground state.", "In our tests on oxides, the gap in r²SCAN with a U missed measured ones by 0.5 eV on average, and was about as often too wide as too narrow.", "r²SCAN+U can choose the wrong magnetic order, or give one to a crystal that really has none."], "caution": "Some of these results are doubtful; see the notes after them.", "structure": {"cell": {"a": 8.436, "c": 4.22}, "sites": [["Mg", "2e", 0, 0.5, 0.5], ["Mg", "4k", 0.2494, 0.2494, 0.5], ["Mg", "4l", 0.2499, 0, 0], ["Mg", "4n", 0.249, 0.5, 0], ["Zn", "1b", 0, 0, 0.5], ["V", "1d", 0.5, 0.5, 0.5], ["O", "1a", 0, 0, 0], ["O", "1c", 0.5, 0.5, 0], ["O", "2f", 0, 0.5, 0], ["O", "4j", 0.2499, 0.2499, 0], ["O", "4m", 0.2525, 0, 0.5], ["O", "4o", 0.2454, 0.5, 0.5]], "relaxed_in": "r²SCAN+U (U = 1 eV on V)", "starting_structure": "a calculated one from the Materials Project"}, "values": {"electron_mass_mₑ": 0.39, "electron_density_of_states_mass_mₑ": 0.38, "effective_density_of_conduction_states_at_300_K_per_cm3": 5.9e+18, "distance_to_the_next_conduction_band_of_its_spin_eV": 1.71, "hole_mass_mₑ": "over 50", "hole_masses_by_direction_mₑ": {"in the ab plane": "over 50", "along c": 31}, "hole_density_of_states_mass_mₑ": 28, "effective_density_of_valence_states_at_300_K_per_cm3": 3.7e+21, "distance_to_the_next_valence_band_of_its_spin_eV": 0.0}, "ground_state": {"method": "r²SCAN+U", "program": "dft", "energy_above_hull_meV_per_atom": 25, "magnetic_order": "antiferromagnetic"}, "notes_on_the_results": {"notes": ["Holes: 150 mₑ in the ab plane and 31.2 along c, with a harmonic mean of 66. Their density-of-states mass, with all bands and valleys, is 28.1 mₑ. At the edge's own wavevector, the next band of its spin lies 0.01 eV lower. Among the states within 0.1 eV of the edge, that vertical distance falls to zero.", "A check of the slopes at some points suggests that the interpolation makes the holes about 10% too heavy."], "on_the_method": {"known_error": "We have no test on magnets or on bands as narrow as its holes', whose masses depend strongly on the functional and the U, and whose real carriers often hop as small polarons."}}, "run_times": {"this_property": ["r²SCAN+U single point with band energies, 7 runs (64 atoms, 90 k-points, spin-polarised): from 27 s (bands at 1 k-point) to 6.7 min (bands at 320 k-points) on 16 vCPUs, summing to 18 min.", "BoltzTraP2, band interpolation and Boltzmann transport (64 atoms, 8 bands, 168 irreducible k-points): 6 s on 4 vCPUs (AMD EPYC).", "Together these used 4.9 vCPU-hours."]}}